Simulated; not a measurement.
{"formula": "AgCuHgGeTe4", "space_group": "I-4", "property": "electron–phonon coupling and superconductivity", "method": {"name": "An attempt at harmonic phonons and their coupling to the electrons by linear response in PBEsol, with spin–orbit coupling, and then at the isotropic Eliashberg equations, with an assumed μ* of 0.13, the conventional value (arXiv:cond-mat/9604124), which we take at the phonons' root mean square energy", "program": "dft"}, "notes": ["The second relaxation and the linear response have no dispersion forces.", "The second relaxation has no spin–orbit coupling.", "It's in PBEsol since we don't run r²SCAN's linear response with spin–orbit coupling.", "The remaining notes are on the crystal's structure and ground state.", "r²SCAN+rVV10 puts Cu's and Ag's filled d levels too high, so such a compound's gap is typically 0.6 to 1.1 eV too narrow, and can close."], "caution": "Some of these results are doubtful; see the notes after them.", "structure": {"cell": {"a": 6.292, "c": 12.058}, "sites": [["Ag", "2a", 0, 0, 0], ["Cu", "2b", 0, 0, 0.5], ["Hg", "2c", 0, 0.5, 0.25], ["Ge", "2d", 0, 0.5, 0.75], ["Te", "8g", 0.2211, 0.2521, 0.6177]], "relaxed_in": "r²SCAN+rVV10", "starting_structure": "a calculated one from the Open Quantum Materials Database"}, "values": {"electron_phonon_coupling_lambda": null, "superconducting_temperature_K": null}, "ground_state": {"method": "r²SCAN+rVV10", "program": "dft", "energy_above_hull_meV_per_atom": 8, "magnetic_order": "none"}, "notes_on_the_results": {"notes": ["No value is given. It is a semimetal or a poor metal, with a plasma energy of 1.1 eV in PBEsol, whose few carriers depend too much on the functional and the mesh.", "The run's numbers follow all the same. They may be far off.", "The DFT code relaxed the crystal again in PBEsol, where its volume is 0.9% smaller. Linear response gave its harmonic phonons and their coupling to the electrons, with spin–orbit coupling, on a mesh that stands for a supercell 12 Å wide. The electrons' smearing of 0.4 eV, with which the phonons were calculated, can hide a weak charge-density wave. For the sums over the Fermi surface, the phonons and their coupling were interpolated onto a much denser mesh.", "Coupling: λ = 0.07, with 0.07 states per eV per atom at PBEsol's Fermi level. The phonons that couple have a logarithmic mean of 8.1 meV and a root mean square of 12.7 meV, so λ⟨ω²⟩ = 12 meV². That product goes inversely as the mass of the atoms that move, so it weighs light atoms most, and compares the strength of scattering only between crystals of like masses. The highest phonon is 26.9 meV.", "Phonons under 7.4 meV give half of λ. By wavevector, the 14% of the zone that couples most strongly gives half. The three lowest of the 24 branches give 18%. By the atoms that move, Ag gives 0.01, Cu gives 0.01, Hg gives 0.01, Ge gives 0.01 and Te gives 0.04.", "Transition: the isotropic Eliashberg equations give none down to 0.1 K with an assumed repulsion of μ* = 0.13, or even 0.10.", "The coupling makes the electrons 1 + λ = 1.07 times as heavy, and with that their heat capacity over the temperature is γ = 1.49 mJ/(mol K²) per formula unit. The bands alone give a plasma energy of E = 1.1 eV and a Fermi speed of v = 0.44 × 10⁶ m/s, in the mean over directions. With no isotropic transition, no gap, penetration depth or coherence length is given.", "With an eighth of the points on the mesh for the Fermi surface, λ comes out within 1%. The full mesh's density of states is within 3% of the converged one. The phonons' own mesh wasn't refined. The phonons were calculated directly at none of the wavevectors that would double the primitive cell, so an instability there could be missed."], "on_the_method": {"known_error": "In our tests on 11 heavy superconductors it gave 0.4 to 3.4 times the measured transition temperatures, and typically 0.8 times. Those runs had passed the checks that this one failed."}}, "run_times": {"this_property": ["PBEsol single point, 2 runs (8 atoms): 7 s (36 k-points) and 28 s (432 k-points) on 4 vCPUs (AMD EPYC).", "PBEsol relaxation (8 atoms, 147 k-points, 4 steps): 22 s on 4 vCPUs (AMD EPYC).", "PBEsol+SOC DFPT electron–phonon coupling with its ground state, Boltzmann resistivity and Eliashberg equations (8 atoms, 243 k-points, 9-point q-mesh, 4,608-point fine k- and q-mesh): 12 h on 60 vCPUs (Intel Xeon).", "Together these used 736 vCPU-hours."]}}